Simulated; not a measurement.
{"formula": "La2Co7", "space_group": "R-3m", "property": "plasma frequency and Fermi velocity", "method": {"name": "r²SCAN", "program": "The DFT code and BoltzTraP2 26.3.1", "known_error": "In our tests on 28 metals, its plasma frequencies missed the measured ones by 13% in the median and were mostly too high, most of all in the magnets Fe and FeSn, at 1.7 and 2.6 times the measured."}, "notes": ["BoltzTraP2 interpolated the bands from 598 irreducible k-points. The sums over the Fermi surface are at 300 K, without spin–orbit coupling. The plasma frequency is Drude's, unscreened. All electrons are taken to have one mean free path λ, which isn't calculated. Correlations that make electrons heavier are left out.", "These are the figures of the magnetic order that is given, and can change much with that order.", "The remaining notes are on the crystal's structure and ground state.", "r²SCAN puts the magnetic metals Cr, Fe and Co too low in energy beside many of their compounds, so one that has been made can seem unstable, most of all where that element is among its competing phases.", "r²SCAN can give a metal moments that are too large, or that the real one lacks, and can choose the wrong order."], "values": {"plasma_frequency_eV": 2.3, "rms_fermi_velocity_1e5_m_per_s": 1.87, "resistivity_times_mean_free_path_1e-16_ohm_m2": 22.0, "lowest_plasma_frequency_eV": 1.65, "highest_plasma_frequency_eV": 2.56, "resistivity_times_mean_free_path_along_best_axis_1e-16_ohm_m2": 17.7, "resistivity_times_mean_free_path_along_worst_axis_1e-16_ohm_m2": 42.1, "spin_polarisation_of_current_percent": 32}, "structure": {"cell": {"a": 5.161, "c": 36.141}, "sites": [["La", "6c", 0, 0, 0.3497], ["La", "6c", 0, 0, 0.4489], ["Co", "3a", 0, 0, 0], ["Co", "6c", 0, 0, 0.1169], ["Co", "6c", 0, 0, 0.2249], ["Co", "9d", 0.5, 0, 0.5], ["Co", "18h", 0.1568, 0.8432, 0.9397]], "relaxed_in": "r²SCAN", "starting_structure": "a calculated one from the Materials Project"}, "ground_state": {"method": "r²SCAN", "program": "dft", "energy_above_hull_meV_per_atom": 91, "magnetic_order": "ferromagnetic"}, "notes_on_the_results": {"notes": ["The plasma frequency is 2.56 eV in the ab plane and 1.65 along c, with a root mean square of 2.30.", "The resistivity times λ is 17.7 × 10⁻¹⁶ Ω m² in the ab plane and 42.1 along c, with a harmonic mean of 22.0.", "The mean plasma frequency is 1.87 eV for the majority spin and 1.34 eV for the minority spin, which add in squares. In these sums the two spins have 0.13 and 0.76 states per eV and atom, with root-mean-square velocities of 3.91 and 1.18 × 10⁵ m/s. With one relaxation time, the current's spin polarisation is 32%, in favour of the majority spin."]}, "run_times": {"this_property": ["r²SCAN single point with band energies, 13 runs (18 atoms, 392 k-points, spin-polarised): from 41 s (bands at 42 k-points) to 94 s (bands at 199 k-points) on 16 vCPUs (AMD EPYC), summing to 15 min.", "BoltzTraP2, band interpolation and Boltzmann transport, 4 runs (18 atoms, 35 bands): from 7 s (42 irreducible k-points) to 15 s (598 irreducible k-points) on 4 vCPUs (AMD EPYC), summing to 38 s.", "Together these used 4.0 vCPU-hours."]}}